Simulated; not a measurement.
{"material": "amorphous SiO₂/largely crystalline HfO₂ with an oxide layer of 75% W and 25% Lu", "family": "dipole layers between amorphous silica and largely crystalline hafnia", "design": {"dopant": "Lu", "codopant": "W", "share": 75}, "added_cations_1e14_per_cm2": {"Lu": 1.81, "W": 5.44}, "method": "Learned potentials made this structure. NEP89 quenched the two films, and PET-MAD relaxed them, and then, with every mass set to 25 u, melted the middle of the stack at 5000 K, held it at 3200 K for 4.5 ps, cooled it to 1400 K in 9 ps and then to 100 K, and relaxed it. r²SCAN at 500 eV (PAW, Γ point, dipole correction) then relaxed it for up to 12 steps, towards 0.12 eV/Å. Atoms tagged 0 stayed where the potentials put them, and those tagged 2 moved as one body. The undoped stacks' and crystalline oxides' values were calculated beforehand in the DFT code, with the same PAW files. A threshold shift is the vacuum step of a blank, which is the same stack with a layer of HfO₂, less this stack's.", "check_against_measurements": "This method missed its check: for six elements, differences between mean shifts were 0.32 V off, where 0.25 was allowed and predicting no change gives 0.44. That supports a large change's direction, and not its size. The other quantities are unchecked. No measured shift was compared for Lu. No measured shift was compared for W.", "limits": "There is no silicon channel, gate metal or fixed charge, and the layer was put at the interface by hand. The potentials have no explicit long-range electrostatics. PET-MAD's energies favour large dipoles more than r²SCAN's do, so it probably exaggerates differences between layers. The slab's free faces can set its gap. The melt's height is fixed by an assumed volume for each oxide, which the added thickness mostly repeats.", "note": "This is one small glass. Its step scatters from glass to glass by 0.6 to 1.2 V, depending on the layer, so only the mean of many is a prediction. A state's shares are as the DFT code divides it among the atoms, and another division would give other shares.", "zero_of_the_shifts": "The blank only adds HfO₂ to HfO₂, which should shift nothing, yet its vacuum step lies 0.26 ± 0.05 V from that of the stack with no layer, for an unknown cause. So the zero of these shifts is unsure by about that much, and those from the blank were mostly more negative than the measured ones. This layer's mean shift is negative from the blank and positive from the stack with no layer, so the calculation doesn't show which way it moves a threshold.", "threshold_shift_of_all_cells_V": {"mean": -0.038, "standard_error": 0.074, "cells": 126, "mean_from_the_stack_with_no_layer": 0.243}, "left_out_of_the_mean_because": "the gap was under 0.2 eV", "r2SCAN": {"vacuum_step_hafnia_less_silica_eV": -3.383, "slab_gap_eV": 0.039, "highest_filled_state_shares": {"O": 0.94, "Si": 0.06, "Hf": 0.0, "Lu": 0.0, "W": 0.0}, "lowest_empty_state_shares": {"O": 0.37, "Si": 0.0, "Hf": 0.05, "Lu": 0.0, "W": 0.58}, "threshold_shift_V": 2.616, "largest_force_left_eV_per_angstrom": 0.182, "dopants": {"Lu": {"effective_coordination_number": 5.08, "oxygen_bond_angstrom": 2.213, "share_of_its_oxygens_on_Si": 0.67, "share_of_its_oxygens_on_Hf": 0.5}, "W": {"effective_coordination_number": 4.91, "oxygen_bond_angstrom": 1.867, "share_of_its_oxygens_on_Si": 0.21, "share_of_its_oxygens_on_Hf": 0.62}}, "Si_O_Si_bridges": 42, "oxygens_on_one_Si": 12, "O_O_bonds": 0}, "structure_from_the_learned_potentials": {"cell_angstrom": [10.5, 10.5, 30.0], "elements": "O Si Si O O Si Si O O Si O O O O O O Si Si O O O O O Si O O O O O Si O O Si Si Si O O O O O Si O Si O O Si O Si O O O O O O Si Si Si O Si O Si O O O O O Si Si Si O O O O O Hf O O O O O Hf O Hf O Hf O O O O Hf O O O O O Hf O Hf Hf O Hf O O Hf Hf O O O O Hf O O Hf O O Hf Hf O Hf Hf O Hf Hf O O O Hf O O O O Hf O Hf O O Hf Hf O O O O O O O O O O O Lu O O W O O O O W O O O W W O O O Lu W O O O O W", "tags": "10001001011011011111001100001111101001110010110010011001110010110010011122221221212122121122222112222121121211221221121211111121211221122211111111111111111111111111111111111", "positions_angstrom": [[9.257, 5.599, 11.279], [0.858, 0.258, 6.406], [0.683, 7.931, 6.058], [0.767, 7.976, 7.688], [3.759, 6.242, 10.4], [5.648, 7.048, 6.312], [1.409, 3.101, 6.471], [2.008, 5.622, 14.101], [6.904, 7.275, 5.26], [3.12, 2.492, 8.716], [0.02, 9.608, 11.867], [8.52, 2.298, 7.933], [7.014, 2.636, 15.999], [3.5, 2.006, 12.443], [2.857, 6.079, 7.778], [5.212, 0.342, 11.235], [1.524, 7.182, 14.122], [3.648, 0.857, 11.357], [8.553, 7.946, 10.915], [1.736, 8.655, 10.062], [10.346, 3.455, 6.213], [1.143, 9.414, 5.524], [9.433, 1.743, 15.489], [9.243, 9.395, 10.866], [4.306, 6.373, 5.656], [8.108, 4.556, 6.712], [7.948, 8.412, 7.345], [8.141, 2.042, 5.46], [7.997, 10.329, 11.322], [7.98, 2.841, 9.332], [0.187, 7.029, 15.03], [3.032, 1.373, 9.937], [5.581, 3.815, 13.273], [8.178, 8.204, 5.724], [6.646, 0.257, 10.5], [1.36, 10.481, 7.929], [1.685, 6.778, 5.53], [0.489, 3.905, 12.088], [6.451, 9.607, 9.345], [1.629, 7.795, 12.647], [8.206, 0.493, 6.014], [6.148, 6.028, 7.461], [5.046, 5.952, 11.394], [6.993, 0.261, 7.108], [4.172, 2.075, 7.631], [1.556, 9.075, 11.639], [1.627, 2.932, 8.058], [8.802, 3.104, 6.537], [9.91, 9.588, 9.392], [5.395, 8.51, 7.042], [6.852, 3.969, 8.963], [9.381, 3.425, 10.012], [3.418, 3.943, 9.467], [9.749, 0.4, 6.528], [2.838, 5.842, 6.184], [10.354, 4.557, 10.683], [8.124, 6.477, 10.498], [6.534, 6.231, 10.8], [6.639, 9.308, 7.777], [1.596, 1.596, 5.838], [10.174, 3.507, 13.495], [2.412, 4.269, 5.898], [8.979, 10.267, 19.382], [7.102, 1.747, 10.081], [9.667, 7.594, 5.534], [8.064, 9.692, 5.019], [2.764, 5.405, 9.319], [0.899, 9.18, 8.779], [7.376, 5.182, 8.029], [8.349, 6.12, 8.929], [4.998, 6.76, 12.84], [1.166, 5.232, 9.924], [4.55, 6.573, 23.17], [4.22, 8.322, 24.981], [3.071, 10.073, 24.555], [7.029, 4.823, 24.934], [0.555, 1.315, 21.305], [9.473, 8.326, 24.978], [7.071, 10.076, 22.975], [1.485, 3.179, 16.809], [0.408, 1.323, 23.448], [8.547, 4.774, 21.052], [5.664, 4.822, 23.456], [4.91, 4.638, 17.74], [3.074, 3.072, 24.552], [1.776, 4.828, 24.931], [6.713, 4.945, 13.586], [7.077, 6.567, 22.973], [8.492, 1.316, 21.11], [7.426, 9.894, 20.825], [4.547, 3.073, 23.162], [4.546, 10.076, 23.17], [9.798, 6.576, 23.165], [1.775, 1.323, 24.921], [9.472, 4.828, 24.981], [10.105, 8.458, 19.031], [8.455, 8.082, 20.456], [8.327, 6.573, 24.558], [5.662, 1.325, 23.459], [9.47, 1.319, 24.976], [8.326, 3.074, 24.563], [5.992, 10.088, 19.439], [1.822, 3.077, 22.968], [2.064, 3.17, 20.919], [4.487, 5.014, 19.628], [7.078, 3.074, 22.977], [3.204, 8.507, 21.186], [9.798, 3.077, 23.172], [3.043, 1.189, 21.278], [9.812, 4.723, 19.293], [9.792, 10.073, 23.16], [7.031, 8.323, 24.927], [0.882, 4.848, 15.77], [1.822, 10.07, 22.968], [1.826, 6.573, 22.968], [7.33, 3.079, 20.817], [7.301, 6.416, 20.776], [4.216, 1.328, 24.98], [4.666, 8.381, 19.66], [3.074, 6.572, 24.556], [0.628, 3.006, 19.485], [4.724, 1.337, 19.809], [1.81, 6.553, 20.874], [3.244, 6.698, 19.41], [0.664, 4.803, 21.274], [6.172, 2.717, 19.156], [0.413, 4.827, 23.454], [3.104, 4.908, 21.155], [1.779, 8.325, 24.925], [6.933, 5.564, 16.031], [0.777, 8.48, 21.28], [8.325, 10.072, 24.557], [7.028, 1.327, 24.936], [6.708, 4.126, 17.418], [1.612, 0.439, 15.749], [4.218, 4.819, 24.975], [0.412, 8.327, 23.45], [5.66, 8.324, 23.456], [6.016, 8.352, 21.349], [5.91, 1.404, 21.372], [5.914, 4.708, 21.2], [9.052, 8.026, 17.544], [10.423, 1.169, 17.875], [9.992, 5.117, 17.224], [9.708, 4.673, 14.51], [5.784, 6.677, 19.486], [2.745, 10.104, 11.918], [2.336, 5.914, 16.874], [7.441, 0.196, 14.49], [2.746, 3.777, 13.01], [2.453, 8.159, 15.124], [3.591, 3.011, 19.571], [9.924, 1.373, 19.745], [7.213, 7.646, 14.595], [8.996, 2.468, 13.154], [0.93, 10.23, 19.558], [7.815, 5.181, 18.785], [7.714, 1.858, 14.491], [4.877, 4.357, 11.85], [4.389, 3.976, 14.327], [6.359, 2.394, 13.29], [2.15, 10.041, 20.91], [5.933, 6.448, 14.525], [1.015, 2.987, 14.359], [8.778, 2.771, 19.217], [3.449, 10.178, 19.471], [8.799, 6.729, 15.972], [2.803, 7.637, 16.845], [4.602, 6.856, 15.587], [1.456, 8.339, 17.766], [4.247, 8.392, 17.631], [0.232, 6.554, 19.522], [0.582, 1.698, 16.252]]}, "structure_after_r2SCAN": {"cell_angstrom": [10.5, 10.5, 30.0], "elements": "O Si Si O O Si Si O O Si O O O O O O Si Si O O O O O Si O O O O O Si O O Si Si Si O O O O O Si O Si O O Si O Si O O O O O O Si Si Si O Si O Si O O O O O Si Si Si O O O O O Hf O O O O O Hf O Hf O Hf O O O O Hf O O O O O Hf O Hf Hf O Hf O O Hf Hf O O O O Hf O O Hf O O Hf Hf O Hf Hf O Hf Hf O O O Hf O O O O Hf O Hf O O Hf Hf O O O O O O O O O O O Lu O O W O O O O W O O O W W O O O Lu W O O O O W", "tags": "10001001011011011111001100001111101001110010110010011001110010110010011122221221212122121122222112222121121211221221121211111121211221122211111111111111111111111111111111111", "positions_angstrom": [[9.215, 5.605, 11.257], [0.858, 0.258, 6.406], [0.683, 7.931, 6.058], [0.767, 7.976, 7.688], [3.75, 6.266, 10.35], [5.648, 7.048, 6.312], [1.409, 3.101, 6.471], [2.214, 5.551, 13.805], [6.904, 7.275, 5.26], [3.09, 2.584, 8.812], [0.075, 9.623, 11.867], [8.52, 2.298, 7.933], [7.378, 2.533, 15.763], [3.613, 2.063, 12.38], [2.857, 6.079, 7.778], [5.237, 0.327, 11.21], [1.793, 7.123, 13.887], [3.691, 0.868, 11.33], [8.635, 7.967, 10.898], [1.804, 8.71, 10.018], [10.346, 3.455, 6.213], [1.143, 9.414, 5.524], [9.692, 1.378, 15.004], [9.287, 9.43, 10.871], [4.306, 6.373, 5.656], [8.108, 4.556, 6.712], [7.948, 8.412, 7.345], [8.141, 2.042, 5.46], [8.031, 10.343, 11.329], [7.982, 2.849, 9.317], [0.504, 7.025, 14.837], [3.024, 1.363, 9.929], [5.774, 3.809, 12.982], [8.178, 8.204, 5.724], [6.679, 0.257, 10.491], [1.36, 10.481, 7.929], [1.685, 6.778, 5.53], [0.608, 3.987, 11.876], [6.494, 9.597, 9.351], [1.757, 7.754, 12.434], [8.206, 0.493, 6.014], [6.148, 6.028, 7.461], [5.134, 5.995, 11.207], [6.993, 0.261, 7.108], [4.288, 2.55, 7.837], [1.611, 9.122, 11.581], [1.627, 2.932, 8.058], [8.802, 3.104, 6.537], [9.932, 9.616, 9.398], [5.395, 8.51, 7.042], [6.852, 3.969, 8.963], [9.39, 3.466, 9.95], [3.039, 3.965, 9.832], [9.749, 0.4, 6.528], [2.838, 5.842, 6.184], [10.325, 4.647, 10.555], [8.172, 6.537, 10.416], [6.557, 6.402, 10.586], [6.639, 9.308, 7.777], [1.596, 1.596, 5.838], [10.305, 3.541, 13.259], [2.412, 4.269, 5.898], [9.286, 10.306, 18.987], [7.133, 1.751, 10.092], [9.667, 7.594, 5.534], [8.064, 9.692, 5.019], [2.654, 5.482, 9.316], [0.899, 9.18, 8.779], [7.376, 5.182, 8.029], [8.422, 6.11, 8.872], [5.085, 6.712, 12.692], [1.029, 5.473, 9.776], [4.839, 6.663, 22.729], [4.509, 8.413, 24.54], [3.36, 10.163, 24.114], [7.318, 4.913, 24.493], [0.868, 1.323, 20.857], [9.762, 8.416, 24.537], [7.36, 10.166, 22.534], [1.777, 3.071, 16.444], [0.697, 1.413, 23.007], [8.851, 4.852, 20.721], [5.953, 4.912, 23.015], [5.303, 4.612, 17.367], [3.363, 3.163, 24.111], [2.066, 4.918, 24.49], [6.94, 4.913, 13.261], [7.366, 6.657, 22.532], [8.78, 1.402, 20.664], [7.737, 9.962, 20.39], [4.836, 3.163, 22.72], [4.835, 10.166, 22.729], [10.088, 6.667, 22.724], [2.064, 1.413, 24.48], [9.761, 4.918, 24.54], [10.396, 8.523, 18.556], [8.743, 8.138, 20.041], [8.616, 6.664, 24.117], [5.952, 1.415, 23.018], [9.759, 1.409, 24.535], [8.615, 3.164, 24.122], [6.306, 10.171, 19.022], [2.111, 3.167, 22.527], [2.393, 3.26, 20.486], [4.778, 5.134, 19.172], [7.367, 3.164, 22.535], [3.462, 8.573, 20.717], [10.087, 3.167, 22.731], [3.35, 1.295, 20.851], [10.139, 4.792, 18.967], [10.081, 10.163, 22.719], [7.32, 8.413, 24.485], [1.203, 4.783, 15.519], [2.111, 10.16, 22.526], [2.116, 6.663, 22.527], [7.631, 3.17, 20.407], [7.599, 6.484, 20.325], [4.506, 1.418, 24.539], [4.974, 8.501, 19.229], [3.363, 6.662, 24.115], [0.948, 3.082, 19.088], [5.03, 1.423, 19.377], [2.123, 6.686, 20.42], [3.52, 6.796, 18.889], [0.973, 4.895, 20.846], [6.524, 2.715, 18.745], [0.702, 4.917, 23.012], [3.392, 5.04, 20.703], [2.068, 8.415, 24.484], [7.246, 5.458, 15.695], [1.051, 8.604, 20.835], [8.615, 10.163, 24.116], [7.317, 1.418, 24.494], [7.101, 4.077, 17.115], [1.876, 0.333, 15.422], [4.508, 4.909, 24.534], [0.701, 8.417, 23.009], [5.949, 8.414, 23.015], [6.308, 8.442, 20.925], [6.185, 1.504, 20.955], [6.188, 4.789, 20.762], [9.295, 8.028, 17.141], [10.589, 1.28, 17.436], [10.264, 5.091, 16.934], [9.926, 4.7, 14.313], [6.059, 6.777, 19.058], [2.762, 10.163, 11.943], [2.604, 5.854, 16.6], [7.491, 0.108, 14.213], [2.97, 3.953, 12.383], [2.825, 8.054, 14.815], [3.929, 3.123, 19.171], [10.21, 1.45, 19.27], [7.389, 7.577, 14.285], [9.106, 2.54, 12.89], [1.255, 10.335, 19.049], [8.089, 5.258, 18.494], [7.9, 1.746, 14.206], [5.13, 4.354, 11.519], [4.559, 4.123, 13.96], [6.488, 2.359, 13.108], [2.415, 10.157, 20.44], [6.135, 6.349, 14.287], [1.113, 2.912, 14.089], [9.076, 2.891, 18.805], [3.753, 10.283, 19.053], [9.071, 6.676, 15.574], [3.139, 7.585, 16.556], [4.885, 6.751, 15.455], [1.746, 8.348, 17.37], [4.542, 8.519, 17.236], [0.532, 6.647, 19.129], [0.846, 1.642, 15.743]]}, "run_times": ["melt and quench of 2 cells with the learned potential PET-MAD, 64 runs (173 atoms): 2,756 to 6,761 s each on 4 vCPUs (AMD EPYC, Intel Xeon).", "r²SCAN relaxation, 127 runs (173 atoms): 136 to 1,190 s each on 16 vCPUs (AMD EPYC, Intel Xeon).", "HSE06 single point, 4 runs (173 atoms): 491 to 932 s each on 16 vCPUs (AMD EPYC, Intel Xeon)."]}